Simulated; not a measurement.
{"formula": "Bi3O4F", "space_group": "P2/c", "property": "Seebeck coefficient against doping and temperature", "of": {"carriers": "holes"}, "method": {"name": "Boltzmann equation at a constant relaxation time, on r²SCAN's bands with spin–orbit coupling", "program": "The DFT code and BoltzTraP2 26.3.1", "known_error": "In our only tests with gaps over 1 eV in r²SCAN, on three oxides and TiCoSb, whose gaps reach 2.2 eV, it fell short of all 14 measured coefficients, typically by a third. Our checks add no k-points between the lines that a note describes, so a value can occasionally be off by several times what they show, above all where many bands cross near an edge, as in a supercell."}, "notes": ["Each mass is that of one parabolic band with as many holes and the same conductivity or Seebeck coefficient.", "The values without an axis are for grains of all orientations side by side. In so low a symmetry the axes are the conductivity's principal ones, which are found anew at each doping and temperature.", "While one sign of carrier conducts, the coefficient depends on how the relaxation time changes with energy, and not on its length. The second set of values has scattering in proportion to the density of states, which in doped crystals missed measurements by more, nearly always falling short, and sometimes had the wrong sign.", "The highest power factor is sought among the dopings of 10¹⁷ to 10²¹ per cm³ that give the coefficient the carriers' own sign, and leave the Fermi level within 0.5 eV of the gap.", "Doping only moves the Fermi level in the static crystal's bands, which is crude at 10²¹ per cm³. Phonon drag and polarons are left out, and whether the crystal can be so doped or so heated isn't calculated.", "The remaining notes are on the crystal's structure and ground state.", "With spin–orbit coupling a gap in r²SCAN is usually too narrow, so it needn't be nearer the real one than the gap without."], "caution": "The crystal's structure or ground state is in some doubt; see the notes after the results.", "structure": {"cell": {"a": 9.195, "b": 5.624, "c": 5.659, "beta": 98.47}, "sites": [["Bi", "2e", 0, 0.2003, 0.25], ["Bi", "4g", 0.3105, 0.2906, 0.8671], ["O", "4g", 0.1305, 0.082, 0.949], ["O", "4g", 0.2134, 0.4336, 0.534], ["F", "2f", 0.5, 0.3896, 0.25]], "relaxed_in": "r²SCAN", "starting_structure": "a calculated one from the Materials Project"}, "values": {"net_doping_per_cm3": [1e+18, 1e+19, 1e+20, 1e+21], "seebeck_coefficient_microvolt_per_K": {"300 K": [616, 418, 225, 58], "600 K": [686, 488, 290, 101], "900 K": [721, 522, 324, 128]}, "seebeck_coefficient_with_scattering_by_density_of_states_microvolt_per_K": {"300 K": [578, 381, 195, 50], "600 K": [663, 465, 270, 86], "900 K": [700, 502, 304, 109]}, "seebeck_coefficient_by_axis_microvolt_per_K": {"best conducting": {"300 K": [617, 419, 226, 57], "600 K": [686, 488, 290, 100], "900 K": [719, 521, 323, 126]}, "second": {"300 K": [630, 432, 237, 63], "600 K": [695, 497, 298, 103], "900 K": [725, 526, 328, 128]}, "third": {"300 K": [582, 384, 191, 53], "600 K": [664, 466, 270, 102], "900 K": [717, 519, 323, 146]}}, "conductivity_over_relaxation_time_1e18_per_ohm_m_s": {"300 K": [0.012, 0.12, 1.2, 11], "600 K": [0.011, 0.11, 1.1, 10], "900 K": [0.01, 0.1, 1.0, 9.3]}, "conductivity_over_relaxation_time_by_axis_1e18_per_ohm_m_s": {"best conducting": {"300 K": [0.024, 0.24, 2.4, 22], "600 K": [0.023, 0.23, 2.2, 20], "900 K": [0.021, 0.21, 2.0, 18]}, "second": {"300 K": [0.0083, 0.083, 0.84, 8.6], "600 K": [0.0084, 0.084, 0.84, 8.1], "900 K": [0.0079, 0.079, 0.79, 7.3]}, "third": {"300 K": [0.0042, 0.041, 0.38, 2.3], "600 K": [0.003, 0.03, 0.29, 2.2], "900 K": [0.0026, 0.026, 0.25, 2.2]}}, "fermi_level_below_the_valence_band_top_eV": {"300 K": [-0.12, -0.06, 0.0, 0.13], "600 K": [-0.3, -0.18, -0.05, 0.13], "900 K": [-0.49, -0.31, -0.12, 0.11]}, "conductivity_mass_in_electron_masses": {"300 K": [2.3, 2.3, 2.3, 2.6], "600 K": [2.5, 2.5, 2.5, 2.8], "900 K": [2.7, 2.7, 2.7, 3.0]}, "seebeck_mass_in_electron_masses": {"300 K": [2.6, 2.6, 2.6, 2.0], "600 K": [2.2, 2.2, 2.2, 1.8], "900 K": [1.9, 1.9, 1.9, 1.6]}, "highest_power_factor_over_relaxation_time_1e10_W_per_m_K2_s": {"300 K": 6.9, "600 K": 13, "900 K": 17}, "doping_at_that_power_factor_per_cm3": {"300 K": 2e+20, "600 K": 4e+20, "900 K": 5e+20}, "seebeck_coefficient_at_that_power_factor_microvolt_per_K": {"300 K": 158, "600 K": 171, "900 K": 180}, "gap_of_these_bands_eV": 2.56}, "ground_state": {"method": "r²SCAN", "program": "dft", "energy_above_hull_meV_per_atom": 14, "magnetic_order": "none"}, "notes_on_the_results": {"notes": ["The bands have a gap of 2.56 eV, against a gap of 2.73 eV without spin–orbit coupling.", "Within 0.3 eV of their top, the valence bands have maxima at the zone-boundary point k = (0.5, 0.5, 0) (one valley). Here k is in the reciprocal axes of the conventional cell. Valleys with a barrier of under 15 meV between them count as one. Where two bands cross, the interpolation can make the crossing look like a valley.", "The sums count the calculated bands' states within 1.2 eV of the band edges, with BoltzTraP2's limit on the Fermi function's argument (fd._FD_XMAX) set to 60. For the second set, our script finds the mean squared velocity at each energy in bins of 0.005 meV, on up to eight randomly shifted k-meshes.", "BoltzTraP2 interpolated the bands from 878 k-points that symmetry leaves distinct, and misses further points near the edges by about 1 meV. The crystal's lattice planes lie up to 9.1 Å apart, so each k-point near a band edge was put on a line of 16 across the zone, at right angles to those planes. As a check, the sums were repeated with lines of half as many, and with a Fourier series that is smoother from one line to the next, each time with other random shifts. That changes the given tables of Seebeck coefficients and conductivities by 1% or less, with a coefficient's size taken as at least 86 μV/K and at most 500.", "The remaining notes are on the crystal's structure and ground state.", "Learned potentials relaxed some other structures of this formula and put them higher, and DFT didn't calculate them, so one may still be lower.", "Without spin–orbit coupling, a wide gap in r²SCAN of an oxide of Bi is typically within about 10% of the measured edge of absorption."]}, "run_times": {"this_property": ["r²SCAN+SOC single point with band energies, 3 runs (16 atoms, 36 k-points): from 18 s (bands at 24 k-points) to 55 s (bands at 126 k-points) on 16 vCPUs (AMD EPYC), summing to 94 s.", "r²SCAN+SOC single point with band energies, 3 runs (16 atoms, 36 k-points, bands at 243 k-points): 3.0 to 3.5 min each on 16 vCPUs (Intel Xeon), summing to 9.8 min.", "BoltzTraP2, band interpolation and Boltzmann transport, 3 runs (16 atoms, 10 bands): from 11 s (443 irreducible k-points) to 15 s (878 irreducible k-points) on 4 vCPUs (AMD EPYC), summing to 38 s.", "BoltzTraP2, band interpolation and search for valleys (16 atoms, 10 bands, 155 irreducible k-points): 2 s on 4 vCPUs (Intel Xeon).", "Together these used 3.1 vCPU-hours."]}}